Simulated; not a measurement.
{"formula": "Zr3FeZn2", "space_group": "P4/mmm", "property": "relaxed structure and formation energy", "method": {"name": "r²SCAN", "program": "dft", "known_error": "On magnetic metals in our tests, it missed measured formation enthalpies by 0.08 eV per atom and volumes by 2% on average. Its competing phases and elements may have used any of our builds. Put on one zero, their energies agreed within 0.13 meV per atom in nine of ten, but about one magnetic run in fifty ended in another state."}, "notes": ["A learned potential took the relaxation's first steps, and DFT finished it. No distortion of lower symmetry was looked for, except any that an order of spins or orbitals brings, so the crystal may be unstable against one.", "The hull is built from a list of measured and predicted phases of these elements, in the same method. Most of those were relaxed by a learned potential and then loosely by DFT, which in a few left the potential's cell as it was.", "In our tests the cohesive energies of 22 transition metals missed by 0.4 eV per atom on average, and a compound carries its elements' errors in proportion.", "The states at the Fermi level are averaged over about 0.1 eV.", "A label such as Zr1 counts that element's sites, in the structure's order.", "The formation energy is relative to ω-Zr (lower in r²SCAN than its usual form), ferromagnetic bcc Fe and hcp Zn.", "Our list of phases has no other structure of this formula, so none was compared.", "r²SCAN puts the magnetic metals Cr, Fe and Co too low in energy beside many of their compounds, so one that has been made can seem unstable, most of all where that element is among its competing phases. In our tests, the formation energies of CoSb, Co₂P, Zr₂Co, HfCo₂, FeGe, FeSi and Cr₃Si lay about 0.1 to 0.2 eV per atom above measured ones, but those of Pt's alloys with Cr or Fe (CrPt₃, FePt, FePt₃ and Fe₃Pt) lay about as far below.", "r²SCAN can give a metal moments that are too large, or that the real one lacks, and can choose the wrong order."], "values": {"formation_energy_eV_per_atom": -0.233, "energy_above_hull_meV_per_atom": 32, "cohesive_energy_eV_per_atom": 4.35, "band_gap_eV": 0.0, "states_at_fermi_level_per_eV_per_atom": 0.58, "unenhanced_sommerfeld_coefficient_mJ_per_K2_per_mol_of_atoms": 1.36, "density_g_per_cm3": 7.16, "volume_Å3_per_atom": 17.8, "magnetic_order": "antiferromagnetic", "kind_of_order_is_decided_in_this_method": true, "net_moment_μB_per_formula_unit": 0.0, "dimensions_of_bonding": 3, "is_polar": false, "nearest_neighbours_Å": {"Zr–Fe": 2.79, "Zr–Zn": 2.88}, "neighbours": {"Zr1": "8 Zn at 2.88 Å and 6 Zr (4 at 3.29 and 2 at 3.41 Å)", "Zr2": "4 Fe at 2.79 Å, 4 Zn at 2.89 Å and 6 Zr (1 at 3.07, 4 at 3.29 and 1 at 3.41 Å)", "Fe": "8 Zr at 2.79 Å and 2 Zn at 3.25 Å", "Zn": "8 Zr (4 at 2.88 and 4 at 2.89 Å), 1 Fe at 3.25 Å and 4 Zn at 3.29 Å"}, "shortest_distances_of_other_pairs_Å": {"Fe–Fe": 3.29}, "lowest_mixture_of_other_formulas": [{"formula": "ZrZn", "space_group": "Pm-3m", "share_of_atoms": 0.667, "formation_energy_eV_per_atom": -0.322, "structure_is_from": "the Materials Project"}, {"formula": "ZrFe2", "space_group": "Fd-3m", "share_of_atoms": 0.25, "formation_energy_eV_per_atom": -0.199, "structure_is_from": "the Materials Project"}, {"formula": "Zr", "share_of_atoms": 0.083}], "energy_above_that_mixture_meV_per_atom": 32}, "structure": {"cell": {"a": 3.287, "c": 9.882}, "sites": [["Zr", "1a", 0, 0, 0], ["Zr", "2g", 0, 0, 0.3447], ["Fe", "1d", 0.5, 0.5, 0.5], ["Zn", "2h", 0.5, 0.5, 0.1715]], "relaxed_in": "r²SCAN", "before_relaxation": {"source": "a calculated one from the Alexandria database", "space_group": "P4/mmm", "cell": {"a": 3.285, "c": 9.92}, "sites": [["Zr", "1a", 0, 0, 0], ["Zr", "2g", 0, 0, 0.3458], ["Fe", "1d", 0.5, 0.5, 0.5], ["Zn", "2h", 0.5, 0.5, 0.1717]]}}, "notes_on_the_results": {"notes": ["The relaxed crystal is itself among the listed phases, one from Alexandria."]}, "run_times": {"relaxation_and_ground_state": ["The learned potential PET-OMat, first guess at the structure, which DFT may not use (6 atoms): 8 s on 4 vCPUs (AMD EPYC).", "r²SCAN single point, 4 runs (6 atoms, spin-polarised): from 15 s (100 k-points) to 43 s (392 k-points, light settings) on 4 vCPUs (AMD EPYC), summing to 2.1 min.", "r²SCAN relaxation, 2 runs (6 atoms, spin-polarised): 11 s (384 k-points, 5 steps) and 14 s (864 k-points, 4 steps) on 16 vCPUs (AMD EPYC).", "r²SCAN single point, 13 runs: from 8 s (6 atoms, 392 k-points, light settings) to 30 s (12 atoms, 196 k-points, spin-polarised, light settings) on 4 vCPUs (AMD EPYC), summing to 4.3 min.", "r²SCAN single point, 7 runs (spin-polarised): from 10 s (12 atoms, 200 k-points, light settings) to 30 s (24 atoms, 128 k-points, light settings) on 16 vCPUs (AMD EPYC), summing to 2.3 min.", "r²SCAN single point with band energies (12 atoms, 484 k-points, bands at 126 k-points, spin-polarised): 29 s on 16 vCPUs (AMD EPYC).", "Together these used 77 vCPU-minutes."]}}